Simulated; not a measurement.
{"formula": "Ti3ZnAl2", "space_group": "Cmmm", "property": "magnetic moments under pressure", "method": {"name": "r²SCAN, from cells of slightly less and more volume with the shape and atoms relaxed, at 0 K", "program": "dft", "known_error": "In our tests of r²SCAN on three strongly magnetic metals, the net moment's fall with pressure was within 12% of the measured one in two of them, but three times too small in YFe₂, and in 29 crystals whose d ln m/d ln V was 1 or more, another meta-GGA found no magnetic order in half, and typically differed by a factor of two in the rest."}, "notes": ["The remaining notes are on the crystal's structure and ground state.", "r²SCAN can give a metal moments that are too large, or that the real one lacks, and can choose the wrong order."], "values": {"log_moment_slope_with_log_volume": 0.87, "hydrostatic_bulk_modulus_GPa": 114}, "structure": {"cell": {"a": 3.931, "b": 11.793, "c": 4.136}, "sites": [["Ti", "2a", 0, 0, 0], ["Ti", "4i", 0, 0.3337, 0], ["Zn", "2c", 0.5, 0, 0.5], ["Al", "4j", 0, 0.1645, 0.5]], "relaxed_in": "r²SCAN", "starting_structure": "a calculated one from the Alexandria database"}, "ground_state": {"method": "r²SCAN", "program": "dft", "energy_above_hull_meV_per_atom": 0, "magnetic_order": "antiferromagnetic"}, "notes_on_the_results": {"notes": ["With 2% less and more volume (steps of 0.02 in ln V), and the shape and atoms relaxed, in the same magnetic order, the pressure changes by +2.37 and −2.18 GPa, which is a bulk modulus of 114 GPa. Each 1% of volume changes a by 0.34%, b by 0.34% and c by 0.32%.", "The integral of the spin density's size, which is 0.56 μB per atom, changes by −1.71% when squeezed and by +1.78% when stretched, so d ln m/d ln V is 0.87."]}, "run_times": {"this_property": ["r²SCAN relaxation in a fixed cell, 6 runs (12 atoms, 432 k-points, spin-polarised): from 22 s to 34 s (both of those: 2 steps) on 16 vCPUs (Intel Xeon), summing to 2.7 min."]}}